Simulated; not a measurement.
{"formula": "LaRhO3", "space_group": "Pnma", "property": "relaxed structure and ground state", "method": {"name": "revPBE+D3", "program": "dft", "in_general": "The crystal is relaxed with density functional theory in a plane-wave PAW code, using revPBE+D3, with spin. That is revPBE, a GGA functional, with the D3(BJ) correction for dispersion forces. DFT starts from a learned potential's guess (PET-MAD or PET-OMat) where that lies near the starting structure, and from the starting structure too where the guess goes far. A few collinear magnetic orders are tried wherever a moment survives, and the relaxation keeps the starting symmetry unless such an order lowers it. All this is at 0 K, for perfectly ordered crystals, without zero-point energy, spin–orbit coupling or a Hubbard U."}, "values": {"volume_Å3_per_atom": 12.53, "density_g_per_cm3": 7.68, "formation_energy_eV_per_atom": -2.075, "band_gap_eV": 0.59, "least_direct_gap_eV": 0.59, "magnetic_order": "none"}, "structure": {"cell": {"a": 5.812, "b": 7.885, "c": 5.469}, "sites": [["La", "4c", 0.0695, 0.25, 0.4802], ["Rh", "4a", 0, 0, 0], ["O", "4c", 0.474, 0.25, 0.6028], ["O", "8d", 0.1978, 0.5509, 0.6892]], "relaxed_in": "revPBE+D3", "starting_structure": "a measured one from the Crystallography Open Database", "before_relaxation": {"space_group": "Pnma", "cell": {"a": 5.7, "b": 7.897, "c": 5.524}, "sites": [["La", "4c", 0.057, 0.25, 0.486], ["Rh", "4a", 0, 0, 0], ["O", "4c", 0.4796, 0.25, 0.5918], ["O", "8d", 0.2022, 0.5475, 0.697]]}}, "measured": ["Measured at 294 K: a = 5.700 Å, b = 7.897 Å and c = 5.524 Å (Macquart et al., Crystal Growth & Design, 2006; COD 4511446). The relaxed volume is 0.8% larger. In the measured cell, the relaxed fractional coordinates put every atom within 0.08 Å of its measured place."], "notes_on_the_results": {"notes": ["Relaxed LaRhO₃: space group Pnma, 20 atoms in the primitive cell, 12.53 Å³ per atom, 7.68 g/cm³", "Neighbours: La has 8 O at 2.35 to 2.74 Å [1 more O at 3.24 Å]. Rh has 6 O (2 at 2.06, 2 at 2.08 and 2 at 2.09 Å) [RhO₆ octahedron]. O1 has 2 Rh at 2.06 Å (147° apart) and 2 La at 2.35 and 2.44 Å. O2 has 2 Rh at 2.08 and 2.09 Å (146° apart) and 3 La (1 at 2.40, 1 at 2.61 and 1 at 2.74 Å). The shortest La–Rh distance is 3.19 Å, La–La 3.84 Å and Rh–Rh 3.94 Å.", "Formation energy: −2.075 eV per atom, from double hcp La (space group P6_3/mmc), fcc Rh (space group Fm-3m) and O₂ molecules.", "Magnetism: no moments survive from a start with parallel spins.", "Band gap (revPBE+D3): 0.59 eV, direct, at Γ. The conduction bands are as low at a point near k = (0, 0.3, 0), to within 0.01 eV. Here k is in the reciprocal axes of the conventional cell."]}, "run_times": {"this_calculation": ["revPBE+D3 single point, 3 runs (20 atoms): from 21 s (36 k-points, spin-polarised) to 32 s (192 k-points) on 4 vCPUs (Intel Xeon), summing to 79 s.", "revPBE+D3 relaxation (20 atoms, 72 k-points, 6 steps): 19 s on 4 vCPUs (AMD EPYC).", "revPBE+D3 single point with band energies (20 atoms, 96 k-points, bands at 117 k-points): 16 s on 16 vCPUs (AMD EPYC).", "revPBE+D3 single point with band energies (20 atoms, 96 k-points, bands at 11 k-points): 16 s on 4 vCPUs (AMD EPYC).", "s-dftd3, D3 dispersion energies at several volumes (20 atoms): 1 s on 4 vCPUs (AMD EPYC).", "Together these used 12 vCPU-minutes."]}}